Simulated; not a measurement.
{"formula": "V2Fe4GeSi", "space_group": "P4/mmm", "property": "electric field gradients and quadrupole couplings", "method": {"name": "r²SCAN", "program": "dft", "known_error": "In our tests on 74 crystals, none a known magnet or with a U, 83 quadrupole couplings lay typically 10% from the measured ones, but small ones can be far off, and in four salts with nearly degenerate d orbitals Fe's Mössbauer splittings were mostly 1.6 to 3 times too large."}, "notes": ["The gradients are for atoms at rest. Vzz is the tensor's principal value of largest size. A coupling is the size of eQVzz/h, for the isotope's tabulated quadrupole moment Q (Stone, IAEA, INDC(NDS)-0833, 2021). A site's number counts its element's sites in the structure's order.", "The gradients are those of the magnetic state, whose order, uneven filling of the orbitals or slight distortion can give a site a gradient or an asymmetry that the structure's symmetry forbids. Where it makes a site's atoms differ, the largest is given. An NQR line leaves out the hyperfine field of that order, which would split it.", "The remaining notes are on the crystal's structure and ground state.", "r²SCAN puts the magnetic metals Cr, Fe and Co too low in energy beside many of their compounds, so one that has been made can seem unstable, most of all where that element is among its competing phases.", "r²SCAN can give a metal moments that are too large, or that the real one lacks, and can choose the wrong order."], "caution": "Some of these results are doubtful; see the notes after them.", "values": {"sites": {"V1": {"Vzz_1e21_V_per_m2": 0.72, "asymmetry": 0.36, "Vzz_axis": "along c", "isotope": "51V", "quadrupole_coupling_size_MHz": 0.901, "highest_NQR_line_MHz": 0.191}, "V2": {"Vzz_1e21_V_per_m2": -0.81, "asymmetry": 0.13, "Vzz_axis": "along c", "isotope": "51V", "quadrupole_coupling_size_MHz": 1.02, "highest_NQR_line_MHz": 0.218}, "Fe": {"Vzz_1e21_V_per_m2": -0.39, "asymmetry": 0.47}, "Ge": {"Vzz_1e21_V_per_m2": -0.57, "asymmetry": 0.15, "isotope": "73Ge", "quadrupole_coupling_size_MHz": 2.71, "highest_NQR_line_MHz": 0.45}, "Si": {"Vzz_1e21_V_per_m2": -0.07, "asymmetry": 0.06}}}, "structure": {"cell": {"a": 3.997, "c": 5.763}, "sites": [["V", "1a", 0, 0, 0], ["V", "1d", 0.5, 0.5, 0.5], ["Fe", "4i", 0, 0.5, 0.2452], ["Ge", "1b", 0, 0, 0.5], ["Si", "1c", 0.5, 0.5, 0]], "relaxed_in": "r²SCAN", "starting_structure": "a calculated one from the Open Quantum Materials Database"}, "ground_state": {"method": "r²SCAN", "program": "dft", "energy_above_hull_meV_per_atom": 36, "magnetic_order": "antiferromagnetic"}, "notes_on_the_results": {"notes": ["By Löwdin's projections, V1's d orbitals hold 3.98 electrons, and dxy + dx²−y² − (dxz + dyz)/2 − dz² is −0.01, with z along the axis of Vzz; V2's d orbitals hold 3.97 electrons, and dxy + dx²−y² − (dxz + dyz)/2 − dz² is −0.02, with z along the axis of Vzz. These counts move charge from anions to cations, so they compare only between sites with like neighbours, and to about 0.03 electron. A positive imbalance makes Vzz more positive, but uneven p orbitals, which aren't counted, often outweigh it.", "At Fe, Ge and Si, a coarser mesh of k-points may change the gradient by up to a quarter, or by 0.04 × 10²¹ V/m² where it is small.", "The remaining notes are on the crystal's structure and ground state.", "In its magnetic order, a distortion strains the crystal by up to 1.9%, which is averaged out in the structure that is given."]}, "run_times": {"this_property": ["r²SCAN single point with electric field gradients, 2 runs (16 atoms, spin-polarised): 79 s (490 k-points) and 2.9 min (1,024 k-points) on 16 vCPUs (AMD EPYC).", "r²SCAN single point (16 atoms, 490 k-points, spin-polarised): 1.9 min on 16 vCPUs (AMD EPYC).", "Together these used 98 vCPU-minutes."]}}